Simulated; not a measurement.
{"series": "C adatoms on metals' close-packed faces", "what_changes": "the substrate's metal", "about": "These values are gathered from the members' own records, and the series may have further members that aren't given here. A pair of members is compared in the methods that have both. The methods disagree on it if two put it in opposite orders, each by more than any stated margin, and it's otherwise too close to tell if one is within that margin. Signs are counted likewise. A percentage is null where the mean size is within the margin. Agreement between methods doesn't show that they're right.", "quantities": [{"quantity": "barrier for hopping, in the easiest direction, in eV", "methods_and_checks": ["Plane-wave PAW in the DFT code. Sites and paths were searched on a learned potential that was corrected to each member's first method, and were converged in every semilocal one, while any hybrid's values are single points. A barrier for hopping is the highest saddle on the lowest route that was found from the adatom's lowest site to a copy of it, less that site's energy. On flat faces, mostly of metals, r²SCAN+rVV10's barriers have a median error of 26% against 87 measurements, which misses our mark of 20%."], "members": [{"member": "Al(111)", "r²SCAN+rVV10": 0.622, "PBEsol": 0.597, "RPBE": 0.551}, {"member": "Co(0001)", "note": "Its own record lists a doubt.", "RPBE": 0.279, "r²SCAN+rVV10": 0.159}, {"member": "fcc Co(111)", "RPBE": 0.265, "r²SCAN+rVV10": 0.187}, {"member": "Ni(111)", "RPBE": 0.303, "r²SCAN+rVV10": 0.358}, {"member": "Zn(0001)", "note": "Its own record lists a doubt.", "r²SCAN+rVV10": 0.442, "PBEsol": 0.475, "RPBE": 0.457}, {"member": "Ru(0001)", "note": "Its own record lists a doubt.", "r²SCAN+rVV10": 0.796, "PBEsol": 0.806, "RPBE": 0.747}, {"member": "Rh(111)", "note": "Its own record lists a doubt.", "PBEsol": 0.738, "r²SCAN+rVV10": 0.694, "RPBE": 0.671}, {"member": "Pd(111)", "note": "Its own record lists a doubt.", "PBEsol": 0.65, "r²SCAN+rVV10": 0.645, "RPBE": 0.601}, {"member": "Ag(111)", "r²SCAN+rVV10": 0.164, "PBEsol": 0.193, "RPBE": 0.142}, {"member": "Re(0001)", "r²SCAN+rVV10": 0.477, "PBEsol": 0.462, "RPBE": 0.434}, {"member": "Os(0001)", "r²SCAN+rVV10": 0.908, "PBEsol": 0.915, "RPBE": 0.845}, {"member": "Ir(111)", "r²SCAN+rVV10": 0.751, "PBEsol": 0.793, "RPBE": 0.714}, {"member": "Au(111)", "r²SCAN+rVV10": 0.544, "PBEsol": 0.561, "RPBE": 0.529}], "agreement": {"margin": 0.02, "RPBE against r²SCAN+rVV10": {"on_each_member's_sign": {"agree": 13, "disagree": 0}, "on_each_pair's_order": {"agree": 75, "disagree": 1, "too_close_to_tell": 2}, "mean_difference": -0.0161, "mean_absolute_difference_as_percent_of_the_mean_size": 9.4, "mean_absolute_difference_in_changes_between_members_as_percent_of_their_mean_size": 20.0}, "PBEsol against r²SCAN+rVV10": {"on_each_member's_sign": {"agree": 10, "disagree": 0}, "on_each_pair's_order": {"agree": 43, "disagree": 0, "too_close_to_tell": 2}, "mean_difference": 0.0147, "mean_absolute_difference_as_percent_of_the_mean_size": 3.8, "mean_absolute_difference_in_changes_between_members_as_percent_of_their_mean_size": 11.2}}}, {"quantity": "adsorption energy, in eV", "methods_and_checks": ["Plane-wave PAW in the DFT code. Sites and paths were searched on a learned potential that was corrected to each member's first method, and were converged in every semilocal one, while any hybrid's values are single points. An adsorption energy is from the clean slab and the free atom, and is negative where the atom binds. Against 26 measured adsorption energies of metal atoms, nearly all on metals, r²SCAN+rVV10's median error is 26% (0.53 eV; always guessing the measured median gives 15%), and it binds too strongly in 21. That misses our mark of 10%."], "members": [{"member": "Al(111)", "r²SCAN+rVV10": -6.594, "PBEsol": -7.128, "RPBE": -6.272}, {"member": "Ti(0001)", "note": "Its own record lists a doubt, and the adatom is only metastable on the surface. A rearranged structure has an adsorption energy of -9.75 eV in PBEsol.", "PBEsol": -8.812, "r²SCAN+rVV10": -8.115, "RPBE": -7.664}, {"member": "Co(0001)", "note": "Its own record lists a doubt.", "RPBE": -6.368, "r²SCAN+rVV10": -6.428}, {"member": "fcc Co(111)", "RPBE": -6.396, "r²SCAN+rVV10": -6.596}, {"member": "Ni(111)", "RPBE": -6.419, "r²SCAN+rVV10": -6.657}, {"member": "Zn(0001)", "note": "Its own record lists a doubt.", "r²SCAN+rVV10": -4.289, "PBEsol": -5.0, "RPBE": -4.319}, {"member": "Zr(0001)", "note": "Its own record lists a doubt, and the adatom is only metastable on the surface. A rearranged structure has an adsorption energy of -9.86 eV in PBEsol.", "PBEsol": -8.794, "r²SCAN+rVV10": -8.139, "RPBE": -7.839}, {"member": "Ru(0001)", "note": "Its own record lists a doubt.", "r²SCAN+rVV10": -7.716, "PBEsol": -8.269, "RPBE": -7.322}, {"member": "Rh(111)", "note": "Its own record lists a doubt.", "PBEsol": -7.965, "r²SCAN+rVV10": -7.357, "RPBE": -6.999}, {"member": "Pd(111)", "note": "Its own record lists a doubt.", "PBEsol": -7.68, "r²SCAN+rVV10": -6.939, "RPBE": -6.661}, {"member": "Ag(111)", "r²SCAN+rVV10": -3.055, "PBEsol": -3.909, "RPBE": -2.917}, {"member": "Hf(0001)", "note": "Its own record lists a doubt, and the adatom is only metastable on the surface. A rearranged structure has an adsorption energy of -9.81 eV in PBEsol.", "PBEsol": -8.744, "r²SCAN+rVV10": -8.25, "RPBE": -7.895}, {"member": "Re(0001)", "r²SCAN+rVV10": -7.711, "PBEsol": -8.178, "RPBE": -7.26}, {"member": "Os(0001)", "r²SCAN+rVV10": -7.697, "PBEsol": -8.261, "RPBE": -7.317}, {"member": "Ir(111)", "r²SCAN+rVV10": -7.202, "PBEsol": -7.794, "RPBE": -6.851}, {"member": "Au(111)", "r²SCAN+rVV10": -4.29, "PBEsol": -5.103, "RPBE": -4.135}], "agreement": {"margin": 0.02, "all methods": {"on_each_member's_sign": {"agree": 16, "disagree": 0}, "on_each_pair's_order": {"agree": 111, "disagree": 4, "too_close_to_tell": 5}}, "RPBE against r²SCAN+rVV10": {"on_each_member's_sign": {"agree": 16, "disagree": 0}, "on_each_pair's_order": {"agree": 114, "disagree": 1, "too_close_to_tell": 5}, "mean_difference": 0.275, "mean_absolute_difference_as_percent_of_the_mean_size": 4.2, "mean_absolute_difference_in_changes_between_members_as_percent_of_their_mean_size": 9.7}, "PBEsol against r²SCAN+rVV10": {"on_each_member's_sign": {"agree": 13, "disagree": 0}, "on_each_pair's_order": {"agree": 71, "disagree": 2, "too_close_to_tell": 5}, "mean_difference": -0.637, "mean_absolute_difference_as_percent_of_the_mean_size": 9.5, "mean_absolute_difference_in_changes_between_members_as_percent_of_their_mean_size": 7.8}}}]}